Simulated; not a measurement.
{"formula": "GeV4Te8", "space_group": "F-43m", "property": "magnetic moments under pressure", "method": {"name": "r²SCAN+rVV10, from cells of slightly less and more volume with the shape and atoms relaxed, at 0 K", "program": "dft", "known_error": "In our tests of r²SCAN on three strongly magnetic metals, the net moment's fall with pressure was within 12% of the measured one in two of them, but three times too small in YFe₂, and in 29 crystals whose d ln m/d ln V was 1 or more, another meta-GGA found no magnetic order in half, and typically differed by a factor of two in the rest."}, "notes": ["The values leave out spin–orbit coupling.", "The remaining notes are on the crystal's structure and ground state.", "r²SCAN+rVV10 can give a metal moments that are too large, or that the real one lacks, and can choose the wrong order."], "caution": "Some of these results are doubtful; see the notes after them.", "structure": {"cell": {"a": 11.119}, "sites": [["Ge", "4a", 0, 0, 0], ["V", "16e", 0.3918, 0.3918, 0.3918], ["Te", "16e", 0.1387, 0.1387, 0.1387], ["Te", "16e", 0.6301, 0.6301, 0.6301]], "relaxed_in": "r²SCAN+rVV10", "starting_structure": "a calculated one, made by putting other elements into a structure from the Materials Project or the Crystallography Open Database and relaxing it with the learned potential PET-OMat"}, "values": {"log_moment_slope_with_log_volume": 0.45, "hydrostatic_bulk_modulus_GPa": 48.8}, "ground_state": {"method": "r²SCAN+rVV10", "program": "dft", "energy_above_hull_meV_per_atom": 56, "magnetic_order": "ferromagnetic", "kind_of_order_is_decided_in_this_method": false}, "notes_on_the_results": {"notes": ["With 2% less and more volume (steps of 0.02 in ln V), and the shape and atoms relaxed, in the same magnetic order, the pressure changes by +1.02 and −0.93 GPa, which is a bulk modulus of 48.8 GPa.", "The integral of the spin density's size, which is 0.85 μB per atom, changes by −0.91% when squeezed and by +0.89% when stretched, so d ln m/d ln V is 0.45. The net moment changes by −0.007 and +0.003 μB per formula unit.", "Its elastic constants didn't settle whether the structure is mechanically stable, and these results are for it with its symmetry kept.", "The remaining notes are on the crystal's structure and ground state.", "The magnetic order is undecided, since the lowest states are too close to rank with confidence."]}, "run_times": {"this_property": ["r²SCAN+rVV10 relaxation in a fixed cell, 3 runs (13 atoms, 7×7×7 k-mesh, spin-polarised): from 38 s (3 steps) to 52 s (4 steps) on 16 vCPUs (AMD EPYC), summing to 2.2 min."]}}